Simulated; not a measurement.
{"material": "amorphous SiO₂/largely crystalline HfO₂ with an oxide layer of 75% B and 25% Sm", "family": "dipole layers between amorphous silica and largely crystalline hafnia", "design": {"dopant": "Sm", "codopant": "B", "share": 75}, "added_cations_1e14_per_cm2": {"B": 5.44, "Sm": 1.81}, "method": "Learned potentials made this structure. NEP89 quenched the two films, and PET-MAD relaxed them, and then, with every mass set to 25 u, melted the middle of the stack at 5000 K, held it at 3200 K for 4.5 ps, cooled it to 1400 K in 9 ps and then to 100 K, and relaxed it. r²SCAN in our DFT code at 500 eV (PAW, Γ point, dipole correction) then relaxed it for up to 12 steps, towards 0.12 eV/Å. Atoms tagged 0 stayed where the potentials put them, and those tagged 2 moved as one body. The undoped stacks' and crystalline oxides' values were calculated beforehand in our DFT code, with the same PAW files. A threshold shift is the vacuum step of a blank, which is the same stack with a layer of HfO₂, less this stack's. The learned potential is poor for open 4f shells, so it melted Y in place of Sm, and only the DFT relaxation tells the two apart. There Sm is trivalent, with its 4f electrons held in the core, so their levels are left out of the gap.", "check_against_measurements": "This method missed its check: for six elements, differences between mean shifts were 0.32 V off, where 0.25 was allowed and predicting no change gives 0.44. That supports a large change's direction, and not its size. The other quantities are unchecked. No measured shift was compared for B. No measured shift was compared for Sm.", "limits": "There is no silicon channel, gate metal or fixed charge, and the layer was put at the interface by hand. The potentials have no explicit long-range electrostatics. PET-MAD's energies favour large dipoles more than r²SCAN's do, so it probably exaggerates differences between layers. The slab's free faces can set its gap. The melt's height is fixed by an assumed volume for each oxide, which the added thickness mostly repeats.", "note": "This is one small glass. Its step scatters from glass to glass by 0.6 to 1.2 V, depending on the layer, so only the mean of many is a prediction. A state's shares are as our DFT code divides it among the atoms, and another division would give other shares.", "caution": "Some of these results are doubtful; see the notes after them.", "zero_of_the_shifts": "The blank only adds HfO₂ to HfO₂, which should shift nothing, yet its vacuum step lies 0.26 ± 0.05 V from that of the stack with no layer, for an unknown cause. So the zero of these shifts is unsure by about that much, and those from the blank were mostly more negative than the measured ones. This layer's mean shift is negative from the blank and positive from the stack with no layer, so the calculation doesn't show which way it moves a threshold.", "threshold_shift_of_all_cells_V": {"mean": -0.208, "standard_error": 0.078, "cells": 127, "mean_from_the_stack_with_no_layer": 0.052}, "r2SCAN": {"vacuum_step_hafnia_less_silica_eV": -1.116, "slab_gap_eV": 3.83, "highest_filled_state_shares": {"O": 0.92, "Si": 0.0, "Hf": 0.02, "B": 0.03, "Sm": 0.03}, "lowest_empty_state_shares": {"O": 0.4, "Si": 0.0, "Hf": 0.6, "B": 0.0, "Sm": 0.0}, "threshold_shift_V": -0.468, "largest_force_left_eV_per_angstrom": 0.688, "dopants": {"B": {"effective_coordination_number": 2.89, "oxygen_bond_angstrom": 1.364, "share_of_its_oxygens_on_Si": 0.19, "share_of_its_oxygens_on_Hf": 0.56}, "Sm": {"effective_coordination_number": 4.95, "oxygen_bond_angstrom": 2.322, "share_of_its_oxygens_on_Si": 0.18, "share_of_its_oxygens_on_Hf": 0.64}}, "Si_O_Si_bridges": 46, "oxygens_on_one_Si": 4, "O_O_bonds": 0}, "structure_from_the_learned_potentials": {"cell_angstrom": [10.5, 10.5, 29.0], "elements": "O O Si O O O O Si O O O Si O O O Si O Si Si O O O O O O O Si O Si Si O O O Si O O Si O Si O Si O O O O Si O O Si O Si O O O O Si O O Si O O Si Si O O Si Si O Si Si O O O Hf O Hf O Hf Hf Hf Hf Hf O O O O O Hf O O O O O O O Hf O Hf O Hf O Hf O O Hf O Hf O Hf O O O Hf O O O O Hf O O O O O Hf O Hf Hf O O O Hf O Hf O O O O Hf O Hf O O O O O B Sm Sm O O O B B O O O B O B O B O O O", "tags": "01110110011110011111010011011001010100000110011000001100011110110000110111122212122222121112121122212221112212111122212212121121121111112222212111111111111111111111", "positions_angstrom": [[8.967, 6.445, 8.38], [9.927, 10.332, 13.129], [1.138, 3.345, 12.114], [4.934, 6.9, 9.855], [9.405, 0.626, 8.266], [8.49, 6.122, 12.586], [9.099, 4.764, 10.419], [9.169, 3.607, 6.511], [5.308, 5.463, 5.553], [4.952, 4.308, 12.728], [7.817, 8.715, 12.524], [7.489, 7.247, 11.968], [4.126, 8.575, 11.889], [7.286, 8.563, 8.144], [1.901, 3.538, 7.793], [0.607, 0.301, 12.181], [8.439, 0.288, 10.79], [2.028, 4.331, 9.202], [9.601, 10.422, 9.714], [2.804, 9.509, 9.891], [4.008, 9.13, 7.633], [3.627, 4.688, 9.347], [6.119, 5.39, 7.985], [0.86, 5.498, 9.054], [6.103, 10.344, 11.265], [5.841, 2.189, 13.757], [3.455, 10.267, 8.629], [7.589, 3.706, 12.451], [3.105, 9.737, 11.472], [6.698, 5.622, 6.433], [3.082, 10.198, 5.471], [0.406, 0.349, 10.544], [2.336, 0.606, 7.805], [7.543, 10.229, 12.017], [7.866, 4.524, 6.086], [1.038, 1.818, 12.541], [9.377, 0.523, 6.64], [7.292, 7.122, 6.078], [1.704, 3.716, 6.191], [3.676, 7.601, 5.338], [1.979, 0.696, 6.21], [1.809, 9.726, 12.394], [5.959, 6.828, 12.266], [3.804, 6.419, 7.517], [4.608, 0.813, 9.151], [3.533, 5.029, 12.994], [5.734, 2.438, 11.054], [8.884, 2.026, 6.187], [8.414, 7.812, 9.055], [9.402, 3.874, 8.097], [4.685, 5.792, 8.708], [0.396, 0.261, 6.062], [1.506, 3.52, 10.529], [2.307, 4.006, 12.976], [2.661, 4.949, 5.628], [9.754, 5.168, 9.001], [0.123, 4.007, 5.829], [10.206, 4.052, 12.638], [6.034, 3.171, 12.479], [3.397, 6.102, 11.794], [7.672, 7.31, 10.381], [7.172, 8.71, 6.51], [8.836, 4.654, 11.984], [3.764, 0.723, 11.612], [8.358, 9.813, 6.141], [4.127, 9.036, 6.016], [3.829, 6.07, 5.934], [2.122, 2.226, 5.634], [4.596, 7.117, 11.423], [5.094, 0.987, 10.717], [5.762, 9.239, 5.844], [9.615, 8.818, 9.421], [2.184, 4.5, 18.087], [7.429, 3.118, 18.387], [0.451, 9.679, 20.048], [3.884, 9.396, 22.128], [0.383, 5.515, 23.608], [2.132, 1.56, 23.231], [3.811, 8.227, 17.824], [7.38, 4.152, 22.138], [5.64, 6.022, 19.559], [2.133, 6.812, 23.236], [9.123, 5.562, 21.656], [7.385, 7.96, 23.662], [9.12, 0.312, 21.645], [0.382, 7.958, 23.658], [3.928, 9.717, 19.598], [0.382, 4.149, 22.133], [7.373, 1.671, 19.843], [7.065, 3.784, 16.348], [9.032, 1.972, 17.938], [5.635, 8.282, 21.847], [5.562, 4.706, 17.913], [2.131, 5.561, 21.652], [9.143, 4.49, 17.925], [0.324, 8.454, 18.396], [7.38, 2.707, 23.66], [7.382, 9.398, 22.128], [9.129, 3.036, 21.844], [9.146, 5.729, 19.53], [9.132, 8.282, 21.844], [0.381, 9.397, 22.129], [7.377, 0.265, 23.602], [0.346, 4.418, 19.957], [7.472, 8.532, 18.293], [3.865, 6.943, 19.665], [9.128, 1.562, 23.23], [5.631, 3.036, 21.846], [2.152, 0.584, 19.524], [5.634, 5.564, 21.654], [3.872, 1.74, 19.948], [5.127, 4.895, 15.567], [0.489, 3.162, 18.108], [1.297, 0.081, 15.614], [3.884, 0.262, 23.601], [2.134, 3.033, 21.841], [0.383, 2.705, 23.653], [9.167, 0.662, 19.557], [5.63, 0.313, 21.642], [3.883, 7.957, 23.658], [7.374, 4.422, 19.956], [2.133, 8.282, 21.844], [1.994, 7.352, 18.067], [5.634, 6.811, 23.241], [7.275, 9.651, 19.97], [3.828, 3.179, 18.515], [5.63, 1.558, 23.231], [3.97, 6.821, 16.421], [3.957, 4.466, 20.034], [0.374, 0.265, 23.601], [5.595, 0.602, 19.5], [5.735, 7.553, 18.107], [2.093, 5.882, 19.536], [9.204, 9.756, 18.144], [2.284, 1.994, 17.996], [0.407, 1.702, 19.66], [7.379, 5.515, 23.618], [9.131, 6.813, 23.24], [3.879, 2.705, 23.66], [3.882, 4.149, 22.135], [2.129, 0.31, 21.648], [10.437, 8.229, 16.217], [3.882, 5.515, 23.61], [7.5, 6.962, 19.726], [9.225, 6.283, 15.501], [6.514, 1.117, 14.242], [9.129, 4.209, 15.548], [9.78, 10.088, 15.241], [1.666, 9.949, 17.868], [9.099, 7.166, 17.761], [6.282, 0.745, 15.532], [9.579, 7.181, 16.389], [5.93, 4.509, 16.564], [0.267, 3.185, 16.162], [0.259, 6.951, 19.787], [3.426, 5.871, 14.351], [2.173, 10.124, 16.503], [6.149, 10.145, 17.666], [6.676, 10.23, 16.37], [7.472, 0.525, 13.454], [4.153, 5.905, 15.502], [5.569, 2.182, 18.119], [3.444, 9.66, 16.424], [7.64, 9.312, 16.109]]}, "structure_after_r2SCAN": {"cell_angstrom": [10.5, 10.5, 29.0], "elements": "O O Si O O O O Si O O O Si O O O Si O Si Si O O O O O O O Si O Si Si O O O Si O O Si O Si O Si O O O O Si O O Si O Si O O O O Si O O Si O O Si Si O O Si Si O Si Si O O O Hf O Hf O Hf Hf Hf Hf Hf O O O O O Hf O O O O O O O Hf O Hf O Hf O Hf O O Hf O Hf O Hf O O O Hf O O O O Hf O O O O O Hf O Hf Hf O O O Hf O Hf O O O O Hf O Hf O O O O O B Sm Sm O O O B B O O O B O B O B O O O", "tags": "01110110011110011111010011011001010100000110011000001100011110110000110111122212122222121112121122212221112212111122212212121121121111112222212111111111111111111111", "positions_angstrom": [[8.967, 6.445, 8.38], [10.093, 10.768, 13.472], [1.229, 3.406, 12.107], [4.904, 6.868, 9.894], [9.405, 0.626, 8.266], [8.552, 6.11, 12.574], [9.158, 4.75, 10.422], [9.169, 3.607, 6.511], [5.308, 5.463, 5.553], [4.85, 4.037, 12.452], [7.897, 8.698, 12.499], [7.528, 7.229, 11.974], [4.054, 8.527, 11.926], [7.286, 8.563, 8.144], [1.901, 3.538, 7.793], [0.625, 0.416, 12.26], [8.372, 0.23, 10.71], [2.044, 4.356, 9.185], [9.595, 10.416, 9.715], [2.791, 9.523, 9.894], [4.008, 9.13, 7.633], [3.638, 4.686, 9.332], [6.119, 5.39, 7.985], [0.86, 5.498, 9.054], [6.049, 10.016, 11.046], [6.07, 2.324, 13.954], [3.455, 10.267, 8.629], [7.595, 3.718, 12.35], [3.066, 9.706, 11.494], [6.698, 5.622, 6.433], [3.082, 10.198, 5.471], [0.317, 0.428, 10.625], [2.336, 0.606, 7.805], [7.451, 10.119, 11.867], [7.866, 4.524, 6.086], [1.316, 1.878, 12.482], [9.377, 0.523, 6.64], [7.292, 7.122, 6.078], [1.704, 3.716, 6.191], [3.676, 7.601, 5.338], [1.979, 0.696, 6.21], [1.729, 9.723, 12.356], [5.995, 6.817, 12.29], [3.804, 6.419, 7.517], [4.608, 0.813, 9.151], [3.643, 4.936, 13.062], [5.952, 2.144, 11.135], [8.884, 2.026, 6.187], [8.414, 7.812, 9.055], [9.402, 3.874, 8.097], [4.685, 5.792, 8.708], [0.396, 0.261, 6.062], [1.589, 3.59, 10.549], [2.2, 4.197, 13.12], [2.661, 4.949, 5.628], [9.754, 5.168, 9.001], [0.123, 4.007, 5.829], [10.22, 3.998, 12.639], [6.119, 3.048, 12.487], [3.447, 6.103, 11.966], [7.675, 7.29, 10.377], [7.172, 8.71, 6.51], [8.846, 4.635, 11.966], [3.826, 0.643, 11.648], [8.358, 9.813, 6.141], [4.127, 9.036, 6.016], [3.829, 6.07, 5.934], [2.122, 2.226, 5.634], [4.61, 7.102, 11.475], [5.134, 0.82, 10.706], [5.762, 9.239, 5.844], [9.636, 8.81, 9.411], [3.22, 4.591, 17.738], [8.464, 3.116, 17.993], [1.499, 9.754, 19.719], [4.925, 9.465, 21.793], [1.423, 5.584, 23.273], [3.172, 1.629, 22.897], [5.011, 8.301, 17.502], [8.42, 4.221, 21.803], [6.727, 6.002, 19.206], [3.173, 6.881, 22.901], [10.163, 5.631, 21.322], [8.425, 8.029, 23.328], [10.161, 0.38, 21.31], [1.423, 8.027, 23.324], [4.884, 9.777, 19.367], [1.422, 4.218, 21.799], [8.405, 1.755, 19.538], [8.075, 3.954, 15.995], [9.852, 1.783, 17.417], [6.676, 8.351, 21.512], [6.45, 4.725, 17.501], [3.172, 5.63, 21.318], [10.228, 4.415, 17.633], [1.393, 8.501, 18.062], [8.42, 2.776, 23.326], [8.422, 9.467, 21.794], [10.169, 3.105, 21.51], [10.214, 5.757, 19.186], [10.172, 8.351, 21.509], [1.422, 9.466, 21.795], [8.417, 0.334, 23.268], [1.421, 4.486, 19.639], [8.502, 8.529, 17.985], [4.99, 6.999, 19.32], [10.168, 1.63, 22.896], [6.671, 3.104, 21.512], [3.168, 0.635, 19.186], [6.674, 5.633, 21.32], [4.9, 1.81, 19.62], [6.2, 5.178, 15.161], [1.599, 3.24, 17.781], [2.515, 0.208, 15.15], [4.924, 0.331, 23.266], [3.174, 3.101, 21.507], [1.423, 2.774, 23.319], [10.145, 0.693, 19.234], [6.67, 0.381, 21.308], [4.923, 8.026, 23.324], [8.383, 4.466, 19.565], [3.173, 8.351, 21.509], [3.132, 7.517, 17.802], [6.674, 6.88, 22.906], [8.307, 9.715, 19.64], [4.889, 3.229, 18.176], [6.67, 1.627, 22.896], [4.988, 7.102, 15.915], [4.992, 4.523, 19.692], [1.414, 0.334, 23.266], [6.6, 0.665, 19.212], [6.87, 7.396, 17.684], [3.178, 5.979, 19.21], [10.209, 9.75, 17.878], [3.346, 2.068, 17.675], [1.36, 1.786, 19.232], [8.419, 5.584, 23.284], [10.171, 6.881, 22.905], [4.919, 2.773, 23.326], [4.923, 4.218, 21.8], [3.17, 0.378, 21.314], [11.434, 8.47, 15.95], [4.922, 5.583, 23.275], [8.579, 7.0, 19.426], [10.534, 6.376, 15.127], [6.779, 1.172, 14.182], [10.201, 4.274, 15.132], [10.807, 10.758, 15.608], [2.495, 10.159, 17.469], [10.166, 7.178, 17.4], [6.924, 0.713, 15.445], [10.7, 7.325, 16.028], [6.918, 4.664, 16.165], [1.188, 2.932, 15.881], [1.321, 6.989, 19.444], [3.964, 5.493, 14.539], [3.217, 10.271, 16.18], [6.89, 9.976, 17.476], [7.449, 10.195, 16.179], [7.364, 0.603, 13.111], [5.048, 5.984, 15.228], [6.617, 2.192, 17.793], [4.491, 9.822, 16.305], [8.506, 9.405, 15.941]]}, "notes_on_the_results": {"known_limit": "Where our DFT code holds a lanthanide's 4f shell in the core, it uses pslibrary's PAW files with an added f projector. That projector was set by agreement with VASP, so a repeat in VASP isn't wholly independent. "}, "run_times": ["melt and quench of 2 cells with the learned potential PET-MAD, 64 runs (164 atoms): 2,184 to 7,458 s each on 4 vCPUs (AMD EPYC, Intel Xeon).", "r²SCAN relaxation in our DFT code, 128 runs (164 atoms): 127 to 865 s each on 16 vCPUs (AMD EPYC, Intel Xeon).", "HSE06 single point in our DFT code, 4 runs (164 atoms): 640 to 742 s each on 16 vCPUs (AMD EPYC, Intel Xeon)."]}